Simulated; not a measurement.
{"formula": "ZnWO4", "space_group": "P2/c", "property": "relaxed structure and ground state", "method": {"name": "SCAN", "program": "VASP 6.6.1", "in_general": "The crystal is relaxed with density functional theory in VASP, a plane-wave PAW code, using SCAN, a meta-GGA functional, with spin. DFT starts from a learned potential's guess (PET-MAD or PET-OMat) where that lies near the starting structure, and from the starting structure too where the guess goes far. A few collinear magnetic orders are tried wherever a moment survives, and the relaxation keeps the starting symmetry unless such an order lowers it. All this is at 0 K, for perfectly ordered crystals, without zero-point energy, spin–orbit coupling, a Hubbard U or long-range dispersion forces. VASP gives the energies, forces and stresses, and our own optimiser moves the atoms and the cell, with the stress corrected for the finite cutoff."}, "structure": {"cell": {"a": 4.661, "b": 5.721, "c": 4.891, "beta": 90.47}, "sites": [["Zn", "2e", 0, 0.1817, 0.25], ["W", "2f", 0.5, 0.6849, 0.25], ["O", "4g", 0.2442, 0.1231, 0.5962], ["O", "4g", 0.2828, 0.3945, 0.0625]], "relaxed_in": "SCAN", "starting_structure": "a measured one from the Crystallography Open Database", "before_relaxation": {"space_group": "P2/c", "cell": {"a": 4.699, "b": 5.729, "c": 4.937, "beta": 90.61}, "sites": [["Zn", "2e", 0, 0.184, 0.25], ["W", "2f", 0.5, 0.6826, 0.25], ["O", "4g", 0.2435, 0.1223, 0.6004], ["O", "4g", 0.2831, 0.3949, 0.0637]]}}, "values": {"volume_Å3_per_atom": 10.87, "density_g_per_cm3": 7.97, "formation_energy_eV_per_atom": -2.115, "band_gap_eV": 3.28, "least_direct_gap_eV": 3.33, "magnetic_order": "none"}, "measured": ["Measured at 293 K: a = 4.699 Å, b = 5.729 Å, c = 4.937 Å and β = 90.61° (Acta Chemica Scandinavica, 1999; COD 1520641). The relaxed volume is 1.9% smaller. In the measured cell, the relaxed fractional coordinates put every atom within 0.03 Å of its measured place."], "notes_on_the_results": {"notes": ["Relaxed ZnWO₄: space group P2/c, 12 atoms in the primitive cell, 10.87 Å³ per atom, 7.97 g/cm³", "Neighbours: Zn has 6 O (2 at 2.02, 2 at 2.06 and 2 at 2.22 Å) [ZnO₆ octahedron, angles 76 to 106°]. W has 6 O (2 at 1.78, 2 at 1.90 and 2 at 2.15 Å) [WO₆ octahedron, uneven bonds, angles 74 to 104°]. O1 has 1 W at 1.78 Å and 2 Zn at 2.06 and 2.22 Å. O2 has 2 W at 1.90 and 2.15 Å and 1 Zn at 2.02 Å. The shortest Zn–Zn distance is 3.21 Å, W–W 3.23 Å and Zn–W 3.45 Å.", "Formation energy: −2.115 eV per atom, from hcp Zn (space group P6_3/mmc), bcc W (space group Im-3m) and O₂ molecules.", "Magnetism: no moments survive from a start with parallel spins.", "Band gap (SCAN): 3.28 eV, indirect, from a point near k = (0.01, 0.17, 0.28) to the zone-boundary point k = (0, 0.5, 0). The least direct gap is 3.33 eV, at the zone-boundary point k = (0, 0.5, 0). Here k is in the reciprocal axes of the conventional cell."]}, "run_times": {"this_calculation": ["VASP, SCAN single point, 2 runs (12 atoms): 5.0 min (144 k-points) and 12 min (36 k-points, spin-polarised, light settings) on 4 vCPUs.", "The learned potential PET-OMat, finite-difference Hessian to precondition DFT's relaxation (12 atoms): 12 s on 4 vCPUs (AMD EPYC).", "VASP, SCAN relaxation (12 atoms, 36 k-points, 5 steps): 6.6 min on 16 vCPUs (AMD EPYC).", "VASP, SCAN single point with band energies (12 atoms, 72 k-points, bands at 205 k-points): 7.0 min on 16 vCPUs (AMD EPYC).", "Together these used 4.8 vCPU-hours."]}}